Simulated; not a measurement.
{"formula": "LiMgCd6", "space_group": "P-6m2", "property": "optical response and colour of a metal", "method": {"name": "r²SCAN", "program": "dft", "known_error": "In our tests on 21 metals, its reflectance near 633 nm missed the measured one by 4 percentage points in the median, but by 19 to 28 in copper, TiN and AuAl₂, and in an earlier test by 38 in VN."}, "notes": ["The spectrum is that of independent particles, without local fields or spin–orbit coupling. The free electrons' damping isn't calculated, but taken as 0.1 eV. The transitions between bands are smeared by 0.1 eV, and their lifetimes, which would smooth peaks and dips, are left out.", "A reflectance is a flat surface's at normal incidence, and the colour is that of its mirror reflection in daylight. They and ε are means over polarisations. The film is free-standing and has that mean ε, and the sunlight is AM1.5G. The sphere is far smaller than the wavelength, and a value for a range is a mean over photon energy.", "The lowest plasmon is taken as the first energy at which ε₁ rises through zero with an ε₂ under 2, or under 5 if that zero is sharp. The strongest peak of energy loss can lie far higher. Over 8 eV ε₁ often grazes zero, so the plasmon can be many eV wide, and another zero could have counted. Its energy hasn't been tested against measurement."], "values": {"unscreened_plasma_energy_of_free_electrons_eV": 6.78, "polarisation_of_plasmon_and_onset": "none, as they are those of the mean ε", "lowest_plasmon_eV": 8.57, "interband_onset_eV": null, "reflectance_percent": {"450 nm": 84, "550 nm": 81, "633 nm": 83, "650 nm": 84}, "permittivity_at_633_nm": {"ε1": -31, "ε2": 20}, "interband_ε2": {"0.5 eV": 67, "0.75 eV": 56, "1 eV": 56, "1.25 eV": 77, "1.5 eV": 48, "2 eV": 18, "3 eV": 5.7, "5 eV": 1.2}, "plasmonic_quality_−ε1/ε2_at_633_nm": 1.6, "colour_CIELAB": {"L*": 93, "a*": 1, "b*": -1, "C*": 1}, "sunlight_absorbed_by_an_opaque_piece_percent": 18, "daylight_through_a_10_nm_film_percent": 16, "width_of_hyperbolic_range_eV": 0.0, "absorption_of_a_small_sphere_in_water_um2_per_um3": {"400 to 700 nm": 6.6, "700 to 1350 nm": 1.8}, "mean_interband_ε2_from_800_to_2500_nm": 60}, "structure": {"cell": {"a": 6.201, "c": 4.881}, "sites": [["Li", "1a", 0, 0, 0], ["Mg", "1d", "1/3", "2/3", 0.5], ["Cd", "3j", 0.5007, 0.4993, 0], ["Cd", "3k", 0.8373, 0.1627, 0.5]], "relaxed_in": "r²SCAN", "starting_structure": "a calculated one from the Alexandria database"}, "ground_state": {"method": "r²SCAN", "program": "dft", "energy_above_hull_meV_per_atom": 0, "magnetic_order": "none"}, "notes_on_the_results": {"notes": ["With the transitions between bands, the lowest plasmon lies at 8.57 eV, where the mean ε₁ rises through zero and ε₂, with the free electrons' part, is 0.21.", "Up to 8 eV, the mean ε₂ of the transitions between bands has a local peak of 80 at 1.3 eV. It is already over 1 at 0.3 eV, the lowest energy that is looked at, so no onset is given. A clear window, in which it stays under 1 just above the plasmon, is looked for only where the plasmon lies under 5 eV.", "At 633 nm, depending on the polarisation, it reflects 84% across c and 82% along c, a contrast of 2 points.", "The absorption of a small sphere of it in water has no strong, clear peak between 0.5 and 5 eV, but rises to 283 μm² per μm³ by 5 eV. The sphere's plasmon needs ε₁ near −3.5 and a small ε₂."]}, "run_times": {"this_property": ["r²SCAN single point with independent-particle optics (8 atoms, 441 k-points, 118 bands, k·p interpolation between the k-points): 78 s on 4 vCPUs (Intel Xeon)."]}}